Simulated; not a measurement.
{"formula": "Ca2MnAl2Si3O12(OH)", "space_group": "P2_1/m", "property": "relaxed structure and formation energy", "method": {"name": "r²SCAN+U (U = 1.7 eV on Mn)", "program": "dft", "known_error": "On oxides and halides with a U in our tests, it missed measured formation enthalpies by 0.03 eV per atom and volumes by 1% on average. Its competing phases and elements may have used any of our builds. Put on one zero, their energies agreed within 0.13 meV per atom in nine of ten, but about one magnetic run in fifty ended in another state."}, "notes": ["A learned potential took the relaxation's first steps, and DFT finished it. No distortion of lower symmetry was looked for, except any that an order of spins or orbitals brings, so the crystal may be unstable against one.", "The hull is built from a list of measured and predicted phases of these elements, in the same method. Most of those were relaxed by a learned potential and then loosely by DFT, which in a few left the potential's cell as it was.", "The energies of the metals with a U, and of O₂, F₂ and Cl₂, each have a shift that is fitted to measured formation enthalpies.", "A label such as Ca1 counts that element's sites, in the structure's order.", "Our list of phases has no other structure of this formula, so none was compared.", "Its gap is called direct or indirect in the zone of the magnetic cell, which is twice as large as the crystal's primitive cell and folds its bands.", "In our tests on oxides, the gap in r²SCAN with a U missed measured ones by 0.5 eV on average, and was about as often too wide as too narrow.", "r²SCAN+U can choose the wrong magnetic order, or give one to a crystal that really has none."], "caution": "Some of these results are doubtful; see the notes after them.", "values": {"formation_energy_eV_per_atom": -3.061, "energy_above_hull_meV_per_atom": 0, "band_gap_eV": 1.99, "gap_is_direct": false, "least_direct_gap_eV": 2.01, "density_g_per_cm3": 3.48, "volume_Å3_per_atom": 10.46, "magnetic_order": "antiferromagnetic", "kind_of_order_is_decided_in_this_method": true, "net_moment_μB_per_formula_unit": 0.0, "dimensions_of_bonding": 3, "is_polar": false, "nearest_neighbours_Å": {"H–O": 0.97, "Si–O": 1.57, "Al–O": 1.85, "Mn–O": 1.86, "Ca–O": 2.24}, "neighbours": {"Ca1 and Ca2": "10 O at 2.24 to 3.10 Å [more O from 3.21 Å]", "Mn": "6 O (4 at 1.86 to 2.04 and 2 at 2.30 Å) [MnO₆ octahedron, uneven bonds, angles 76 to 105°]", "Al1 and Al2": "6 O at 1.85 to 1.96 Å [AlO₆ octahedron, angles 83 to 97°]", "H": "1 O at 0.97 Å, facing 1 O at 2.00 Å (O–H···O 166°)", "Si1, Si2 and Si3": "4 O at 1.57 to 1.67 Å [SiO₄ tetrahedron, angles 103 to 112°]", "O1": "2 Al at 1.87 Å and 1 Mn at 1.88 Å", "O2": "1 H at 0.97 Å, 2 Al at 1.88 Å (Al–O–Al 98°) and 1 Ca at 2.51 Å", "O3": "1 Si at 1.57 Å and 2 Ca at 2.24 and 2.30 Å", "O4": "1 Si at 1.60 Å, 1 Mn at 1.86 Å (Si–O–Mn 137°) and 2 Ca at 3.03 Å", "O5": "2 Si at 1.65 Å (145° apart) and 3 Ca (2 at 3.07 and 1 at 3.10 Å)", "O6 and O7": "1 Si at 1.64 to 1.67 Å, 2 Al at 1.93 to 1.96 Å and 1 Ca at 2.61 to 2.88 Å", "O8": "1 Si at 1.62 Å, 1 Al at 1.85 Å (Si–O–Al 126°) and 2 Ca at 2.30 and 2.80 Å", "O9": "1 Si at 1.65 Å, 1 Al at 1.91 Å (Si–O–Al 126°), 1 Mn at 2.30 Å and 1 Ca at 2.43 Å", "O10": "1 Si at 1.62 Å, 1 Mn at 2.04 Å (Si–O–Mn 128°) and 2 Ca at 2.49 and 2.67 Å"}, "shortest_distances_of_other_pairs_Å": {"Al–Al": 2.85, "Mn–Al": 2.97, "Al–Si": 3.1, "Si–Si": 3.15, "Mn–Si": 3.23, "Ca–Mn": 3.24, "Ca–Si": 3.27, "Ca–Al": 3.47, "Ca–Ca": 3.62}, "lowest_mixture_of_other_formulas": [{"formula": "Ca3Al2Si3O12", "space_group": "Ia-3d", "share_of_atoms": 0.53, "formation_energy_eV_per_atom": -3.401, "structure_is_from": "the Materials Project"}, {"formula": "CaMn6SiO12", "space_group": "I4_1/acd", "share_of_atoms": 0.151, "formation_energy_eV_per_atom": -2.376, "structure_is_from": "the Materials Project"}, {"formula": "SiO2", "space_group": "P3_221", "share_of_atoms": 0.125, "formation_energy_eV_per_atom": -3.12, "structure_is_from": "the Materials Project"}, {"formula": "AlO(OH)", "space_group": "Pnma", "share_of_atoms": 0.121, "formation_energy_eV_per_atom": -2.572, "structure_is_from": "the Materials Project"}, {"formula": "CaAl2Si2O7(OH)2·H2O", "space_group": "Pna2_1", "share_of_atoms": 0.072, "formation_energy_eV_per_atom": -2.645, "structure_is_from": "the Materials Project"}], "energy_above_that_mixture_meV_per_atom": -5}, "measured": ["Measured: density 3.4 g/cm³ (piemontite)."], "structure": {"cell": {"a": 8.834, "b": 5.698, "c": 10.131, "beta": 115.55}, "sites": [["Ca", "2e", 0.2473, 0.25, 0.3482], ["Ca", "2e", 0.4034, 0.25, 0.0713], ["Mn", "2e", 0.2959, 0.25, 0.7219], ["Al", "2a", 0, 0, 0], ["Al", "2c", 0, 0, 0.5], ["H", "2e", 0.0605, 0.25, 0.83], ["Si", "2e", 0.6602, 0.25, 0.4547], ["Si", "2e", 0.6833, 0.25, 0.7734], ["Si", "2e", 0.8138, 0.25, 0.1806], ["O", "2e", 0.0604, 0.25, 0.6322], ["O", "2e", 0.0891, 0.25, 0.934], ["O", "2e", 0.4882, 0.25, 0.3139], ["O", "2e", 0.5295, 0.25, 0.8178], ["O", "2e", 0.6104, 0.25, 0.5941], ["O", "2e", 0.9312, 0.25, 0.0915], ["O", "2e", 0.9554, 0.25, 0.3554], ["O", "4f", 0.2025, 0.5177, 0.1652], ["O", "4f", 0.2295, 0.5102, 0.5316], ["O", "4f", 0.3079, 0.5218, 0.8575]], "relaxed_in": "r²SCAN+U (U = 1.7 eV on Mn)", "before_relaxation": {"source": "a calculated one from the Materials Project", "space_group": "P2_1/m", "cell": {"a": 8.946, "b": 5.763, "c": 10.248, "beta": 115.55}, "sites": [["Ca", "2e", 0.2462, 0.25, 0.3468], ["Ca", "2e", 0.4027, 0.25, 0.0726], ["Mn", "2e", 0.2961, 0.25, 0.7208], ["Al", "2a", 0, 0, 0], ["Al", "2c", 0, 0, 0.5], ["H", "2e", 0.0592, 0.25, 0.8302], ["Si", "2e", 0.661, 0.25, 0.4548], ["Si", "2e", 0.6846, 0.25, 0.7739], ["Si", "2e", 0.8134, 0.25, 0.1803], ["O", "2e", 0.0593, 0.25, 0.6311], ["O", "2e", 0.088, 0.25, 0.9343], ["O", "2e", 0.4882, 0.25, 0.3154], ["O", "2e", 0.5304, 0.25, 0.817], ["O", "2e", 0.6145, 0.25, 0.5954], ["O", "2e", 0.9314, 0.25, 0.0918], ["O", "2e", 0.9552, 0.25, 0.355], ["O", "4f", 0.2022, 0.5173, 0.1647], ["O", "4f", 0.2294, 0.5098, 0.532], ["O", "4f", 0.3081, 0.5219, 0.8583]]}}, "notes_on_the_results": {"notes": ["Through its 10 O, Ca1 shares a face with 1 Ca, edges with 2 Ca, 1 Mn, 4 Al and 6 Si, and corners with 2 Ca and 1 Si. Through its 10 O, Ca2 shares a face with 1 Ca, edges with 2 Ca, 3 Mn, 2 Al and 3 Si, and corners with 2 Ca and 3 Si. Through its 6 O, Mn shares edges with 4 Ca and 2 Al, and corners with 5 Si. Through its 6 O, Al1 shares edges with 4 Ca and 2 Al, and corners with 4 Si. Through its 6 O, Al2 shares edges with 2 Ca, 2 Mn and 2 Al, and corners with 4 Si. Through its 4 O, Si1 shares edges with 3 Ca, and corners with 1 Ca, 2 Mn, 2 Al and 1 Si (Si–O–Si 145°). Through its 4 O, Si2 shares edges with 4 Ca, and corners with 1 Ca, 1 Mn, 2 Al and 1 Si (Si–O–Si 145°). Through its 4 O, Si3 shares edges with 2 Ca, and corners with 2 Ca, 2 Mn and 4 Al.", "The formation energy is relative to fcc Ca, Mn's fitted energy, fcc Al, H₂ molecules, diamond Si and O₂'s fitted energy.", "The relaxed crystal is itself among the listed phases, one from the Materials Project, and the Materials Project or the COD lists a sample in its space group.", "Occupations of the d shells' natural orbitals, out of 1 for each spin, with U = 1.7 eV on Mn: Mn, majority 1.00 × 3, 0.99, 0.44 and minority 0.24, 0.13, 0.08, 0.07, 0.05.", "The electrons with a U may settle in several states, and this is the lowest that a search found in this cell."]}, "run_times": {"relaxation_and_ground_state": ["The learned potential PET-OMat, first guess at the structure, which DFT may not use (44 atoms): 11 s on 4 vCPUs (Intel Xeon).", "r²SCAN+U single point, 18 runs (spin-polarised): from 14 s (44 atoms, 24 k-points) to 85 s (88 atoms, 48 k-points) on 16 vCPUs, summing to 8.5 min.", "r²SCAN+U search for the lowest filling of the orbitals (44 atoms, 9 k-points, spin-polarised, light settings): 28 s on 4 vCPUs (AMD EPYC).", "r²SCAN+U search for the lowest filling of the orbitals (88 atoms, 4 k-points, spin-polarised, light settings): 24 s on 16 vCPUs (AMD EPYC).", "r²SCAN+U relaxation (44 atoms, 24 k-points, spin-polarised, 8 steps): 38 s on 16 vCPUs (AMD EPYC).", "r²SCAN+U single point with band energies, 2 runs (88 atoms, 48 k-points, spin-polarised): 2.4 min (bands at 38 k-points) and 4.4 min (bands at 86 k-points) on 16 vCPUs (AMD EPYC).", "Together these used 4.4 vCPU-hours."]}}